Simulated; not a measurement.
{"formula": "AuOCl", "space_group": "R-3", "property": "Mössbauer parameters", "of": {"nucleus": "197Au"}, "method": {"name": "r²SCAN", "program": "dft", "known_error": "Those of linear gold(I) were 11 to 38% too small, and those of square-planar gold(III) up to 1.9 mm/s off, most of all where the measured one is near zero."}, "notes": ["Spin–orbit coupling is left out, which can move the gradients at and beside Au. In our tests it moved some heavy elements' by next to nothing, and Bi's in Bi₂Se₃ by over half.", "The remaining notes are on the crystal's structure and ground state.", "In our tests on compounds of Rh, Ir, Pd, Pt or Au with oxygen or a halogen, the gap in r²SCAN was typically 30 to 50% narrower than HSE06's, which may itself be too wide."], "structure": {"cell": {"a": 13.684, "c": 6.468}, "sites": [["Au", "18f", 0.0588, 0.4698, 0.1733], ["O", "18f", 0.0118, 0.5857, 0.1165], ["Cl", "18f", 0.0681, 0.1822, 0.8009]], "relaxed_in": "r²SCAN", "starting_structure": "a measured one from the Crystallography Open Database"}, "values": {"sites": {"Au": {"isomer_shift_mm_per_s": null, "quadrupole_splitting_mm_per_s": 0.75, "Vzz_1e21_V_per_m2": 6.91, "asymmetry": 0.42, "Vzz_axis": "at 34° to its shortest bond (to O)"}}}, "ground_state": {"method": "r²SCAN", "program": "dft", "energy_above_hull_meV_per_atom": 0, "magnetic_order": "none"}, "notes_on_the_results": {"notes": ["The parameters are for atoms at rest. Velocities are for the γ ray of 77.3 keV. The splitting has the sign of eQVzz, for the ground level's tabulated quadrupole moment Q of +547 mb (Stone, IAEA, INDC(NDS)-0833, 2021).", "At Au the isomer shift comes out as +0.69 mm/s.", "By Löwdin's projections in the DFT code, Au's d orbitals hold 9.06 electrons, and dxy + dx²−y² − (dxz + dyz)/2 − dz² is +0.24, with z along the axis of Vzz. These counts move charge from anions to cations, so they compare only between sites with like neighbours, and to about 0.03 electron. A positive imbalance makes Vzz more positive, but uneven p orbitals, which aren't counted, often outweigh it.", "The isomer shift is against a source in Pt, from the density at the nucleus by a straight line that is fitted to the measured shifts of 12 sites. It misses those by nearly a fifth of their range, so the shift isn't given as a value."]}, "run_times": {"this_property": ["r²SCAN single point with electric field gradients (18 atoms, 128 k-points): 19 s on 4 vCPUs (Intel Xeon).", "r²SCAN single point (18 atoms, 128 k-points): 10 s on 16 vCPUs (AMD EPYC).", "Together these used 3.9 vCPU-minutes."]}}